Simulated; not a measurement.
{"formula": "W2CrMn5B2", "space_group": "P4/mbm", "property": "Bader charges", "method": {"name": "r²SCAN, with Bader's analysis of the density", "program": "our DFT code", "known_error": "In our tests on over 100 crystals, our DFT code's and VASP's mean charges of an element differed by 0.01 e in the median, and by about 0.3 e at most, in perchlorates, where our DFT code's match a calculation with all the electrons."}, "notes": ["A Bader charge is not an oxidation state: in a salt it's usually smaller, and in an alloy it also counts how the atoms share the space.", "Our own script averages the atoms' charges, and gives any maximum of the density on a bond between two like atoms of a non-metal or metalloid to those atoms.", "Electrons between the atoms, as in an electride, count as an atom's unless the density has a maximum there.", "The values leave out spin–orbit coupling.", "The remaining notes are on the crystal's structure and ground state.", "r²SCAN puts the magnetic metals Cr, Fe and Co too low in energy beside many of their compounds, so one that has been made can seem unstable, most of all where that element is among its competing phases.", "r²SCAN can give a metal moments that are too large, or that the real one lacks, and can choose the wrong order."], "caution": "The crystal's structure or ground state is in some doubt; see the notes after the results.", "structure": {"cell": {"a": 8.478, "c": 3.116}, "sites": [["W", "4g", 0.173, 0.673, 0], ["Cr", "2a", 0, 0, 0], ["Mn", "2c", 0, 0.5, 0.5], ["Mn", "8j", 0.0669, 0.213, 0.5], ["B", "4g", 0.3811, 0.8811, 0]], "relaxed_in": "r²SCAN", "starting_structure": "a calculated one from the Alexandria database"}, "values": {"mean_charges_e": {"W": 0.43, "Cr": 0.32, "Mn": 0.17, "B": -1.02}, "mean_basin_volumes_Å3": {"W": 15.2, "Cr": 11.2, "Mn": 10.5, "B": 9.0}}, "ground_state": {"method": "r²SCAN", "program": "our DFT code", "energy_above_hull_meV_per_atom": 134, "magnetic_order": "antiferromagnetic", "kind_of_order_is_decided_in_this_method": false}, "notes_on_the_results": {"notes": ["The remaining notes are on the crystal's structure and ground state.", "The magnetic order is undecided, since the lowest states are too close to rank with confidence."]}, "run_times": {"this_property": ["Our DFT code, r²SCAN single point with Bader charges (20 atoms, 400 k-points, spin-polarised): 2.5 min on 16 vCPUs (Intel Xeon)."]}}